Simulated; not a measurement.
{"formula": "Li7NbO6", "space_group": "R3", "property": "lattice thermal conductivity", "of": {"temperature_K": 600}, "method": {"name": "the phonons' Boltzmann equation with three-phonon, four-phonon and isotope scattering, and wave-like tunnelling between branches, on forces from r²SCAN", "program": "The DFT code, phono3py 4.13 and FourPhonon 1.3, with our own scripts for the force constants", "known_error": "In our tests near 300 K, some in PBEsol, crystals that were too anharmonic for this method or had imaginary modes came out at 0.3 to 4 times the measured value."}, "notes": ["The crystal is taken as perfectly ordered, and any mixing of its elements on one kind of site, as in a solid solution, would usually lower the conductivity, and greatly if their masses differ widely.", "An element's sites are numbered in the order in which the structure lists them.", "Wavevectors q are in the reciprocal axes of the conventional cell.", "The remaining notes are on the crystal's structure and ground state.", "In a wide-gap oxide of Ti, V, Nb, Ta, Mo or W, the gap in r²SCAN is typically 0 to 15% below the measured edge of absorption, by our tests."], "caution": "Some of these results are doubtful; see the notes after them.", "structure": {"cell": {"a": 5.516, "c": 14.576}, "sites": [["Li", "3a", 0, 0, 0], ["Li", "9b", 0.0065, 0.3886, 0.4619], ["Li", "9b", 0.0151, 0.7278, 0.5645], ["Nb", "3a", 0, 0, 0.3477], ["O", "9b", 0.0486, 0.6771, 0.095], ["O", "9b", 0.0549, 0.3531, 0.932]], "relaxed_in": "r²SCAN", "starting_structure": "a calculated one from the Materials Project"}, "values": {"conductivity_W_per_m_K": null}, "ground_state": {"method": "r²SCAN", "program": "dft", "energy_above_hull_meV_per_atom": 39, "magnetic_order": "none"}, "notes_on_the_results": {"notes": ["The conductivity isn't settled, since at 600 K the calculated widths of its phonons are on average 11.1% of their frequencies, and we trust this perturbation theory only up to 8%. The fitted force constants give no imaginary phonon.", "The solution itself came to 2.36 W/(m K), as a mean over directions. That and the figures below may be far off, and count as no values. In our tests, crystals that were too anharmonic mostly came out at 0.4 to 0.9 times their measured conductivities, but CuI at 4 times. The force constants were fitted to the forces in 100 randomly displaced supercells, with Born charges found by perturbation theory with r²SCAN.", "By direction, the solution came to 2.17 W/(m K) in the plane of a and b, and 2.75 along c.", "The heat capacity is 4.13 MJ/(m³ K). In displacements as large as classical thermal motion's, the cubic forces are 25% of the harmonic ones. The strongest bonds set that figure, which says little of a loosely held atom. Over all the modes, most of which carry little heat, the phonons' widths are on average 11.1% of their frequencies. Four-phonon collisions make 17% of the scattering of those that carry the heat.", "Half of the heat is carried by phonons below 81 cm⁻¹, and nine tenths below 202, in a spectrum that reaches 797. Half is carried by free paths of over 7.1 nm, in modes that hold 0.36% of the heat capacity. Half is carried by phonons that are faster than 4.4 km/s, and half by those that live longer than 1.6 ps. These medians follow whichever modes still carry the heat, so more scattering can raise them.", "By frequency, in steps of 50 cm⁻¹ from zero, the shares of the heat are 22, 43, 22, 3, 1, 1, 2 and 2%, with 4% above 400. By branch, counted from the lowest at each wavevector, the first 6 carry 23, 36, 30, 0, 0 and 0%, and the other 36 together 10%.", "These are the 8 modes with the largest shares of the heat on this mesh of 729 wavevectors, each with its number of equivalent wavevectors, its frequency, speed and lifetime, and their joint share: branch 3 at q = (1/9, 0, 0), ×6, 57 cm⁻¹, 7.2 km/s, 4.1 ps, 8.1%; branch 2 at q = (1/9, 0, 0), ×6, 40 cm⁻¹, 5.3 km/s, 5.9 ps, 6.4%; branch 1 at q = (1/9, 0, 0), ×6, 31 cm⁻¹, 4.0 km/s, 5.7 ps, 3.6%; branch 3 at q = (1/9, 0, 1/3), ×6, 87 cm⁻¹, 7.4 km/s, 1.9 ps, 3.5%; branch 3 at q = (0, 1/9, 1/3), ×6, 83 cm⁻¹, 7.3 km/s, 1.8 ps, 3.2%; branch 2 at q = (1/9, 0, 1/3), ×6, 47 cm⁻¹, 4.7 km/s, 4.0 ps, 3.0%; branch 2 at q = (0, 0, 1/3), ×2, 37 cm⁻¹, 4.8 km/s, 8.7 ps, 2.8%; branch 2 at q = (0, 1/9, 1/3), ×6, 52 cm⁻¹, 4.9 km/s, 3.3 ps, 2.7%. The modes nearest Γ also stand for the longer waves that the mesh misses, so their shares, and those of the lowest frequencies, depend on the mesh. The four-phonon rates are sampled at random, so the lifetime and share of a mode that is scattered mostly that way can be far off.", "It would be 11% higher without four-phonon scattering, the same with one isotope of each element, and the same by relaxation times. Tunnelling between modes gives 49% of it, or 1.2 W/(m K), which is left out of the shares of the heat above. Our own correction for the longest sound waves, which phono3py's mesh samples poorly, gives 9% of the conductivity. In grains of 100 nm, whose walls scatter every phonon, it is 2.21 W/(m K), or 94% as much. Of the heat in those grains, tunnelling aside, half is carried below 84 cm⁻¹ and nine tenths below 268, and the lowest three branches carry 88%. With the bulk crystal's tunnelling, the conductivity within such a grain is 2.04 W/(m K) along a, 2.04 along b and 2.56 along c. Tunnelling isn't calculated again for the mean values without four-phonon scattering, with one isotope of each element and in grains, but is held at 1.2 W/(m K).", "By the fitted force constants, the lowest optical mode at Γ is 187 cm⁻¹, with 62% of its kinetic energy on O (52% on O1) and 37% on Li (26% on Li1); and the lowest mode of the waves that double the cell, at q = (1/2, 0, 1/2), is 96 cm⁻¹, with 49% of its kinetic energy on Nb, 31% on O (17% on O1 and 14% on O2) and 20% on Li.", "At 600 K its phonons are strongly damped. Heat then also shifts their frequencies, which is left out, and can change the value by a third or more.", "A separate calculation of its harmonic spectrum, by frozen waves, found no imaginary mode at its own wavevectors."]}, "run_times": {"this_property": ["Drawing of randomly displaced supercells: 2 s on 4 vCPUs (AMD EPYC).", "r²SCAN single point, 78 runs: from 6 s (70 atoms, 6 k-points) to 12 s (70 atoms, 9 k-points) on 16 vCPUs (AMD EPYC), summing to 12 min.", "r²SCAN single point, 26 runs: from 9 s (42 atoms, 9 k-points) to 16 s (56 atoms, 9 k-points) on 4 vCPUs (AMD EPYC), summing to 5.4 min.", "r²SCAN DFPT permittivity and Born charges with their ground state (14 atoms, 4×4×4 k-mesh, further k-points of its own for the field's response): 9 s on 16 vCPUs (AMD EPYC).", "phono3py and FourPhonon, phonon Boltzmann transport with three-phonon scattering and randomly sampled four-phonon processes, after a fit of force constants to given forces (14 atoms, 729 three-phonon q-points): 12 min on 16 vCPUs (AMD EPYC).", "Together these used 6.7 vCPU-hours."]}}